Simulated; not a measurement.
{"material": "Sc4NCl6", "space_group": "Pbam (55)", "method": "Plane-wave PAW DFT in our DFT code, on a perfect, fully ordered crystal, which may really be disordered, or stable only at another pressure or temperature. The main method, r²SCAN, relaxed it at 0 K within its space group, and searched its primitive cell for a lower electronic or magnetic state. Its Fermi surface is in r²SCAN, PBEsol, LAK (the meta-GGA of Lebeda, Aschebrock and Kümmel) and HSE06, all from that structure and any moments, with no further search. Spin–orbit coupling is left out unless it's named. The interpolated bands were cut into sheets at a row of energies, for a thermal mean at 295 K, and Chambers's formula was summed over the electrons' semiclassical orbits on them, without magnetic breakdown. Except in any section on phonons, the scattering isn't calculated. Every state is assumed to have either the same mean free path λ or the same relaxation time, whose size then cancels from the weak-field Hall coefficient. The Hall tensors for assumed scattering in r²SCAN, PBEsol, LAK and HSE06, at 295 and 0 K, and any bands' parts of them, come instead from further runs, in which our own code summed the weak-field limit of Chambers's formula over the sheets' triangles, with no orbits. Those sheets were cut at the usual accuracy.", "definitions": "The Hall tensor R is that of E = (R B) × J, and is negative for electrons. Its mean is a third of its trace. The Hall density is 1/|eR|, from that mean, and counts the carriers only for a single round pocket. ρλ is the resistivity times an equal path, and its mean is that of the mean conductivity. The Hall mobility is the size of the mean R over the mean resistivity, so in an anisotropic metal it mixes directions. It's left out where the anisotropy is extreme, or puts it above the mobility for every choice of axes. The ballistic conductance is per area of the named plane. x lies along a, y in the plane of a and b, and z at right angles to both.", "tests": "Our tests, as shares of a Hall tensor's largest component (or of 0.5e-10 m³/C, if that is more), for assumed scattering: in the main method, finer meshes and sheets moved about 4,000 metals' tensors at 0 K by a median 0.3%, about one in 100 by over 10%, and the worst by 56%. Our own sum over the triangles stands in for the orbits where the usual sheets failed, where ρλ differs over tenfold between directions, or where the tensors at 0 and 295 K lie very far apart. In PBEsol, VASP with BoltzTraP2 repeated 131 cells of up to 8 atoms within a median 2.5% for equal paths and 5% for equal times, though a tenth were over about 20% off, and the worst 73%. The finer settings moved the mean transverse magnetoresistance at 100 T nm by a median 0.3% of itself and up to 20%, where it's over 0.001%. HSE06's k-mesh is twice as coarse as the others', and neither it nor the phonons' meshes were tested.", "lab_check": "Our Hall coefficients missed their lab check, which was fixed beforehand for equal paths. In 15 nonmagnetic compounds at room temperature, two of them silicides and none an aluminide, the main method's differed from the measured ones by a median 59%, with one sign wrong, and 5 of 14 elements' signs were wrong too. For equal times the compounds' differed by 57%, with no sign wrong. With the phonons' own scattering they differed by 39%, with no sign wrong, in the 14 that gave a value. Most of the measurements are of films or were read off figures, and three doubtful ones were left out. Other studies of three of our worst misses, which we looked for only afterwards, differ from those used by up to tenfold and lie nearer to ours, so these figures may overstate our errors up to twofold.", "doubts": ["Some of these results are doubtful; see the notes after them."], "with_the_phonons'_scattering": "Its phonons weren't calculated, so its stability is unchecked too.", "Hall_coefficient_at_295_K_for_assumed_scattering_1e-10_m3_C": {"r²SCAN": {"equal_mean_free_paths": {"field along a": -30.0, "field along b": -30.3, "field along c": 121.0, "mean": 20.2}, "equal_relaxation_times": {"field along a": -32.0, "field along b": -31.9, "field along c": 90.2, "mean": 8.76}}, "PBEsol": {"equal_mean_free_paths": {"field along a": -49.6, "field along b": -48.0, "field along c": 78.7, "mean": -6.29}, "equal_relaxation_times": {"field along a": -46.5, "field along b": -46.3, "field along c": 76.8, "mean": -5.34}}, "LAK": {"equal_mean_free_paths": {"field along a": -18.0, "field along b": -17.5, "field along c": 137.0, "mean": 33.8}, "equal_relaxation_times": {"field along a": -24.8, "field along b": -24.7, "field along c": 96.9, "mean": 15.8}}, "HSE06": {"equal_mean_free_paths": {"field along a": -29.2, "field along b": -29.7, "field along c": 112.0, "mean": 17.7}, "equal_relaxation_times": {"field along a": -30.2, "field along b": -30.1, "field along c": 91.9, "mean": 10.5}}}, "its_mean_for_equal_paths": {"sign": "The methods disagree on its sign.", "range_across_methods_1e-10_m3_C": 40.1, "as_percent_of_their_mean_size": 210.0}, "from_that_mean": {"r²SCAN": {"sign": "as of holes", "Hall_density_1e22_per_cm3": 0.309, "Hall_density_per_atom": 0.0686}, "LAK": {"sign": "as of holes", "Hall_density_1e22_per_cm3": 0.184, "Hall_density_per_atom": 0.0409}, "HSE06": {"sign": "as of holes", "Hall_density_1e22_per_cm3": 0.352, "Hall_density_per_atom": 0.0782}}, "by_band_in_r²SCAN_for_equal_paths": {"about": "The bands near the Fermi level, upwards in energy, but for those with next to no part. Two that a screw axis sticks together on a face of the zone count as one.", "bands": [{"percent_of_the_conductivity": 0.1, "part_of_the_mean_Hall_coefficient_1e-10_m3_C": 0.538}, {"percent_of_the_conductivity": 99.9, "part_of_the_mean_Hall_coefficient_1e-10_m3_C": 19.7}]}, "magnetoresistance": {"about": "The rise of the resistivity in a field, in % and to no finer than 0.001, for equal paths. It depends only on the field times the path. A mean is over fields and currents along x, y and z. These values have no lab check.", "transverse_mean": {"r²SCAN": {"100 T nm": 1.3, "1000 T nm": 44.0}, "PBEsol": {"100 T nm": 1.9, "1000 T nm": 54.0}, "LAK": {"100 T nm": 1.0, "1000 T nm": 39.0}, "HSE06": {"100 T nm": 1.2, "1000 T nm": 44.0}}, "longitudinal_mean": {"r²SCAN": {"100 T nm": 1.6, "1000 T nm": 56.0}, "PBEsol": {"100 T nm": 2.2, "1000 T nm": 62.0}, "LAK": {"100 T nm": 1.2, "1000 T nm": 50.0}, "HSE06": {"100 T nm": 1.7, "1000 T nm": 63.0}}, "in_r²SCAN_at_100_T_nm": {"field along x": {"current along x": 2.3, "current along y": 3.0, "current along z": 0.49}, "field along y": {"current along x": 3.1, "current along y": 2.3, "current along z": 0.49}, "field along z": {"current along x": 0.34, "current along y": 0.3, "current along z": 0.002}}}, "Fermi_surface": {"r²SCAN": {"rho_lambda_1e-16_ohm_m2": {"along a": 496.0, "along b": 499.0, "along c": 17.1, "mean": 47.9}, "mean_speed_1e5_m_s": 2.95, "ballistic_conductance_1e15_S_m2": {"(001)": 0.302, "(100)": 0.0407, "(010)": 0.0406, "(110)": 0.0397, "(101)": 0.29, "(011)": 0.29, "(111)": 0.279}}, "PBEsol": {"rho_lambda_1e-16_ohm_m2": {"along a": 425.0, "along b": 434.0, "along c": 18.7, "mean": 51.6}, "mean_speed_1e5_m_s": 2.83, "ballistic_conductance_1e15_S_m2": {"(001)": 0.278, "(100)": 0.0442, "(010)": 0.0438, "(110)": 0.0416, "(101)": 0.266, "(011)": 0.266, "(111)": 0.256}}, "LAK": {"rho_lambda_1e-16_ohm_m2": {"along a": 483.0, "along b": 490.0, "along c": 16.4, "mean": 46.2}, "mean_speed_1e5_m_s": 2.97, "ballistic_conductance_1e15_S_m2": {"(001)": 0.313, "(100)": 0.0403, "(010)": 0.0401, "(110)": 0.0402, "(101)": 0.3, "(011)": 0.301, "(111)": 0.289}}, "HSE06": {"rho_lambda_1e-16_ohm_m2": {"along a": 843.0, "along b": 843.0, "along c": 16.1, "mean": 46.5}, "mean_speed_1e5_m_s": 3.94, "ballistic_conductance_1e15_S_m2": {"(001)": 0.316, "(100)": 0.032, "(010)": 0.032, "(110)": 0.0313, "(101)": 0.303, "(011)": 0.304, "(111)": 0.292}}}, "at_0_K": {"Hall_coefficient_1e-10_m3_C": {"r²SCAN": {"equal_mean_free_paths": {"field along a": -1.1, "field along b": -1.1, "field along c": 144.0, "mean": 47.3}, "equal_relaxation_times": {"field along a": -22.9, "field along b": -22.6, "field along c": 98.9, "mean": 17.8}}, "PBEsol": {"equal_mean_free_paths": {"field along a": -0.804, "field along b": -0.797, "field along c": 86.8, "mean": 28.4}, "equal_relaxation_times": {"field along a": -35.5, "field along b": -35.0, "field along c": 76.1, "mean": 1.86}}, "LAK": {"equal_mean_free_paths": {"field along a": -1.27, "field along b": -1.27, "field along c": 163.0, "mean": 53.3}, "equal_relaxation_times": {"field along a": -18.0, "field along b": -17.7, "field along c": 105.0, "mean": 23.0}}, "HSE06": {"equal_mean_free_paths": {"field along a": -0.686, "field along b": -0.687, "field along c": 141.0, "mean": 46.4}, "equal_relaxation_times": {"field along a": -22.2, "field along b": -22.0, "field along c": 102.0, "mean": 19.1}}}, "largest_change_of_a_component_with_finer_meshes_and_sheets_in_r²SCAN": {"equal_mean_free_paths": {"1e-10_m3_C": 0.15, "percent_of_the_largest_component": 0.1}, "equal_relaxation_times": {"1e-10_m3_C": 0.1, "percent_of_the_largest_component": 0.1}}}, "copper_calculated_likewise": {"Hall_coefficient_at_295_K_1e-10_m3_C": {"with_the_phonons'_scattering": {"r²SCAN": -0.399, "PBEsol": -0.389, "RPBE": -0.477}, "equal_mean_free_paths": {"r²SCAN": -0.357, "PBEsol": -0.358, "LAK": -0.35, "HSE06": -0.375}, "equal_relaxation_times": {"r²SCAN": -0.452, "PBEsol": -0.453, "LAK": -0.444, "HSE06": -0.472}}, "transverse_magnetoresistance_at_100_T_nm_percent": {"r²SCAN": 0.027, "PBEsol": 0.027, "LAK": 0.027, "HSE06": 0.028}}, "structure_in_r²SCAN": {"conventional_cell": {"lengths_A": [11.7338, 11.9079, 3.4926], "angles_deg": [90.0, 90.0, 90.0]}, "primitive_vectors_A": [[11.7338, 0.0, 0.0], [0.0, 11.9079, 0.0], [0.0, 0.0, 3.4926]], "fractional_sites": [["Sc", 0.1284, 0.136, 0.0], ["Sc", 0.8716, 0.864, 0.0], ["Sc", 0.3716, 0.636, 0.0], ["Sc", 0.6284, 0.364, 0.0], ["Sc", 0.093, 0.9148, 0.5], ["Sc", 0.907, 0.0852, 0.5], ["Sc", 0.407, 0.4148, 0.5], ["Sc", 0.593, 0.5852, 0.5], ["N", 0.0, 0.0, 0.0], ["N", 0.5, 0.5, 0.0], ["Cl", 0.2146, 0.8043, 0.0], ["Cl", 0.7854, 0.1957, 0.0], ["Cl", 0.2854, 0.3043, 0.0], ["Cl", 0.7146, 0.6957, 0.0], ["Cl", 0.0336, 0.2596, 0.5], ["Cl", 0.9664, 0.7404, 0.5], ["Cl", 0.4664, 0.7596, 0.5], ["Cl", 0.5336, 0.2404, 0.5], ["Cl", 0.2397, 0.552, 0.5], ["Cl", 0.7603, 0.448, 0.5], ["Cl", 0.2603, 0.052, 0.5], ["Cl", 0.7397, 0.948, 0.5]]}, "notes_on_the_results": {"doubts": ["In HSE06 the program warned of a possible lower state, with a gap or unpaired spins, though true metals can get that warning too. None was searched for.", "In r²SCAN its ρλ differs 29-fold between directions, so a polycrystal's Hall coefficient can lie far from this mean.", "In r²SCAN, PBEsol, LAK and HSE06 it conducts so poorly in some direction that the Hall components with the current or the Hall voltage along it, and so their mean, may be numerically unsure."]}, "run_times": ["r²SCAN relaxation of the crystal, with a search for lower electronic states, in our DFT code (22 atoms): 1,693 s on 32 vCPUs (Intel Xeon).", "r²SCAN Fermi sheets at 295 K, with their orbits in a magnetic field, in our DFT code (22 atoms): 262 s on 16 vCPUs (AMD EPYC 9755).", "r²SCAN Fermi sheets at 0 K, with their orbits in a magnetic field, in our DFT code, 2 runs (22 atoms): 51 to 451 s each on 16 vCPUs (AMD EPYC, Intel Xeon).", "PBEsol Fermi sheets at 295 K, with their orbits in a magnetic field, in our DFT code (22 atoms): 168 s on 16 vCPUs (AMD EPYC).", "PBEsol Fermi sheets at 0 K, with their orbits in a magnetic field, in our DFT code (22 atoms): 52 s on 16 vCPUs (AMD EPYC).", "LAK Fermi sheets at 295 K, with their orbits in a magnetic field, in our DFT code (22 atoms): 167 s on 16 vCPUs (Intel Xeon).", "LAK Fermi sheets at 0 K, with their orbits in a magnetic field, in our DFT code (22 atoms): 137 s on 16 vCPUs (Intel Xeon).", "HSE06 Fermi sheets at 295 K, with their orbits in a magnetic field, in our DFT code (22 atoms): 834 s on 16 vCPUs (Intel Xeon).", "HSE06 Fermi sheets at 0 K, with their orbits in a magnetic field, in our DFT code (22 atoms): 307 s on 16 vCPUs (AMD EPYC).", "r²SCAN Fermi sheets at 295 K, for the sum over their triangles, in our DFT code (22 atoms): 375 s on 16 vCPUs (Intel Xeon).", "PBEsol Fermi sheets at 295 K, for the sum over their triangles, in our DFT code (22 atoms): 235 s on 16 vCPUs (Intel Xeon).", "LAK Fermi sheets at 295 K, for the sum over their triangles, in our DFT code (22 atoms): 276 s on 16 vCPUs (Intel Xeon).", "HSE06 Fermi sheets at 295 K, for the sum over their triangles, in our DFT code (22 atoms): 1,141 s on 16 vCPUs (Intel Xeon).", "r²SCAN Fermi sheets at 0 K, for the sum over their triangles, in our DFT code (22 atoms): 107 s on 16 vCPUs (AMD EPYC)."]}